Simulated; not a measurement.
{"formula": "Sr5Al5Bi", "space_group": "P-6m2", "property": "optical response and colour of a metal", "method": {"name": "r²SCAN", "program": "dft", "known_error": "In our tests on 21 metals, its reflectance near 633 nm missed the measured one by 4 percentage points in the median, but by 19 to 28 in copper, TiN and AuAl₂, and in an earlier test by 38 in VN."}, "notes": ["The spectrum is that of independent particles, without local fields or spin–orbit coupling. The free electrons' damping isn't calculated, but taken as 0.1 eV. The transitions between bands are smeared by 0.1 eV, and their lifetimes, which would smooth peaks and dips, are left out.", "A reflectance is a flat surface's at normal incidence, and the colour is that of its mirror reflection in daylight. They and ε are means over polarisations. The film is free-standing and has that mean ε, and the sunlight is AM1.5G. The sphere is far smaller than the wavelength, and a value for a range is a mean over photon energy. The dip is the lowest clear local minimum from 390 to 750 nm, and its place is only rough."], "caution": "Some of these results are doubtful; see the notes after them.", "structure": {"cell": {"a": 5.848, "c": 10.85}, "sites": [["Sr", "1a", 0, 0, 0], ["Sr", "2h", "1/3", "2/3", 0.3284], ["Sr", "2i", "2/3", "1/3", 0.2109], ["Al", "2g", 0, 0, 0.3085], ["Al", "3k", 0.8266, 0.1734, 0.5], ["Bi", "1c", "1/3", "2/3", 0]], "relaxed_in": "r²SCAN", "starting_structure": "a calculated one, made by putting other elements into a structure from the Materials Project or the Crystallography Open Database and relaxing it with the learned potential PET-OMat"}, "values": {"unscreened_plasma_energy_of_free_electrons_eV": null, "polarisation_of_plasmon_and_onset": "none, as they are those of the mean ε", "lowest_plasmon_eV": null, "interband_onset_eV": null, "reflectance_percent": {"450 nm": 51, "550 nm": 46, "633 nm": 57, "650 nm": 58}, "permittivity_at_633_nm": {"ε1": -3.2, "ε2": 19}, "dip_in_reflectance": {"wavelength_nm": 550, "reflectance_percent": 46}, "interband_ε2": {"0.5 eV": 28, "0.75 eV": 23, "1 eV": 31, "1.25 eV": 29, "1.5 eV": 28, "2 eV": 18, "3 eV": 14, "5 eV": 4.8}, "plasmonic_quality_−ε1/ε2_at_633_nm": 0.17, "colour_CIELAB": {"L*": 76, "a*": 5, "b*": -2, "C*": 5}, "sunlight_absorbed_by_an_opaque_piece_percent": 46, "daylight_through_a_10_nm_film_percent": 27, "width_of_hyperbolic_range_eV": 0.0, "absorption_of_a_small_sphere_in_water_um2_per_um3": {"400 to 700 nm": 16, "700 to 1350 nm": 4.0}, "mean_interband_ε2_from_800_to_2500_nm": 27}, "ground_state": {"method": "r²SCAN", "program": "dft", "energy_above_hull_meV_per_atom": 9, "magnetic_order": "none"}, "notes_on_the_results": {"notes": ["In this method it is a semimetal, whose few free carriers depend on how the Fermi level is smeared. Their plasma energy comes out about 0.9 eV, which is too rough to count as a value, and the plasmon gets none either.", "Up to 8 eV, the mean ε₂ of the transitions between bands has a local peak of 31 at 1.1 eV. It is already over 1 at 0.3 eV, the lowest energy that is looked at, so no onset is given.", "At 633 nm, depending on the polarisation, it reflects 55% across c and 59% along c, a contrast of 4 points.", "The absorption of a small sphere of it in water has no strong, clear peak between 0.5 and 5 eV, but rises to 111 μm² per μm³ by 5 eV. The sphere's plasmon needs ε₁ near −3.5 and a small ε₂.", "From 2.41 eV to 2.55 eV, ε₁ is negative for one polarisation and positive for another. But to count as hyperbolic it has to be larger in size than ε₂ in both, and no such range is 0.05 eV wide. Within that stretch it comes nearest at 2.46 eV, where ε is 2.2 + 17i across c and −2.8 + 20i along c."]}, "run_times": {"this_property": ["r²SCAN single point with independent-particle optics (11 atoms, 256 k-points, 153 bands, k·p interpolation between the k-points): 2.1 min on 4 vCPUs (AMD EPYC)."]}}